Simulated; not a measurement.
{"film": "amorphous In–Ga oxide (In:Ga = 3:1)", "defect": "an oxygen vacancy", "method": "Plane-wave PAW DFT in VASP 6.6.1, with the potentials In_d, Ga_d_GW, Zn, O and H, at 450 eV, in a periodic amorphous cell of about 72 metal atoms, made self-consistent at the one k-point (¼, ¼, ¼). Each run begins with a rough one in PBEsol, which in a charged cell gives a BRMIX warning, as it starts from neutral atoms. Every run is a single point at a structure that r²SCAN relaxed in our DFT code, in a cell that a learned potential had quenched. A defect's structure is a minimum from a search about one site. It needn't be the lowest there, nor its charge the stable one. The cell has one defect for about 100 O, and a uniform background cancels any charge. Its O are matched to the perfect film's by the least movement, which also names any vacant site, and a distance from the defect is from the nearest of that site and its H. r²SCAN and LAK are meta-GGAs, and HSE06 is a screened hybrid. A shift is a core electron's binding energy, as XPS sees it, less its element's mean in the perfect cell. An initial-state shift has no hole, and is that of the depth of r²SCAN's 1s level, for the metals too. A shift with the hole comes from the cost in total energy of taking an electron from one atom's O 1s, In 3d, Ga 2p or Zn 2p shell and out of the cell, while the valence electrons relax, without spin, and the atoms and the other core electrons are held. That cost less the 1s level's depth is set against its mean over eight O, or two atoms of that metal, drawn at random from the perfect cell, and the difference is added to the initial-state shift. A defect's cell is aligned with the perfect one on the levels of the half of the atoms that lie furthest from the defect. The atoms described are any hydroxyl's O, the nearest metal to any H on metal and, where electrons are trapped, the nearby metal or pair of metals whose spheres gain most s electrons in r²SCAN. Beside an H, those must also match the metals that hold the electrons in our DFT code. If that leaves no O or no metal, the most changed one is added, which is that within 4 Å whose 1s level the defect moves most, up or down. In, Ga and Zn count as bonded to O within 2.65, 2.35 and 2.5 Å, and to H within 2.45, 2.2 and 2.25, and H to O within 1.3.", "film's_making": "The film is modelled by 8 cubic, periodic and stoichiometric cells of 180 atoms, with no surface and no hydrogen of their own. A learned potential cooled each from a melt, at 10 K/ps from 1,900 to 700 K, at no pressure. r²SCAN relaxed the cells to zero pressure, though a cube keeps a shear stress of about 1 GPa, and aged them: it put a vacancy (neutral, and +2) or a proton at each O, or a hydride beside each metal atom, relaxed, undid that and relaxed again, and kept any form that was over 0.04 eV lower with no O–O or metal–metal bond. A wider search can still find lower ones. A sputtered or ALD film isn't made so, and its structure may differ.", "known_errors": "An initial-state shift can have the wrong sign beside a defect: in our first 450 or so defects, r²SCAN's hole added 0.4 to 1.0 eV at a hydroxyl, and took 0.3 to 1.0 eV from a metal with trapped electrons, 0.2 ± 0.1 from a hydride's metal and 0.1 ± 0.2 from an O beside a vacancy. Beside a charged defect that was alone, with no free carriers, the shifts would be roughly 0.2 eV higher for each positive charge and lower for each negative one, which can be 100% of them, and that isn't added. The few drawn atoms leave the zero of the shifts with a hole unsure by about 0.04 eV, or 8% of a shift of 0.5 eV. In five defects' cells, a cutoff of 600 eV or four k-points moved r²SCAN's shifts by at most 0.01 eV, or 2% of their mean size. Between gases, such shifts were within about 5% of those of PySCF with all electrons, though each metal had only two or three gases. No larger cell was tried, and no second code has repeated a film.", "lab_check": "Against hydroxyls' measured O 1s shifts in eight crystalline hydroxides and oxyhydroxides, r²SCAN's were 14% (0.16 eV) off on average, mostly too small, which passes our bar of 25%. LAK's and HSE06's were 12% off. In amorphous InGaZnO₄, ZnGa₂O₄ and ZnAl₂O₄, seven separations of O 1s from a metal's line, less the same in that metal's own oxide, were 92% (0.23 eV) off in r²SCAN, which misses that bar, though the sources themselves scatter by 0.1 to 0.3 eV. The shifts of metal–metal bonds in GaSe and InSe had the right sign and were 33% too small, but are too few for a test. No shift at a vacancy or a hydride was checked.", "series": "XPS shifts: oxygen vacancies in amorphous In–Ga oxide (In:Ga = 3:1)", "cell": {"name": "cell 2, site 136", "atoms_with_no_defect": "In54 Ga18 O108", "side_Å": 13.36, "film's_density_g/cm³": 6.51}, "charge": "0", "metals_about_the_vacant_site_in_the_perfect_film": "In3Ga", "atoms_within_4_Å_of_the_defect_or_described_below,_by_their_numbers_in_this_cell,_xyz_in_Å": "the vacant site: 0.00 0.00 0.00; Ga 63: 0.60 -0.06 -1.49; In 12: -0.54 -1.73 0.44; In 9: -2.10 1.06 -0.44; In 51: 1.38 0.16 2.02; O 117: -0.99 0.78 -2.33; O 140: 1.32 -1.86 1.41; O 107: 1.73 1.40 -1.62; O 77: -2.57 -1.10 -0.45; O 166: -1.71 1.87 1.48; O 129: -0.49 0.14 3.14; O 114: 1.57 -1.30 -2.49; O 80: 1.04 2.23 2.19; O 108: -0.81 -3.25 -0.93; O 136: -1.78 -2.17 2.06; O 155: -1.35 3.18 -0.74; O 172: 3.31 0.39 1.22; In 40: 0.03 2.75 -2.48; Ga 58: -2.34 0.75 2.93; In 41: 3.62 1.49 -0.49; Ga 67: -1.14 3.62 1.15", "atoms": [{"line": "O 1s of atom 166", "is": "the most changed O within 4 Å", "neighbours_(and_how_many_O_each_metal_has)": "Ga at 1.88 Å (4 O), Ga at 1.94 Å (5 O), In at 2.12 Å (5 O)", "from_the_defect_Å": 2.93, "in_the_perfect_film": "Ga at 1.86 Å (4 O), Ga at 1.92 Å (5 O), In at 2.14 Å (6 O)", "moved_from_there_Å": 0.13, "initial-state_shift_in_r²SCAN_eV": 0.19, "of_which_the_change_from_the_perfect_film_eV": 0.32, "shift_with_the_hole_eV": {"r²SCAN": 0.22, "LAK": 0.2, "HSE06": 0.22}}, {"line": "Ga 2p of atom 63", "is": "a metal with a share of the trapped electrons", "neighbours": "O at 1.86, 1.87 and 1.99 Å; nearest metal In at 2.79 Å", "from_the_defect_Å": 1.6, "in_the_perfect_film": "O at 1.81, 1.83, 1.86 and 1.90 Å; nearest metal In at 2.93 Å", "moved_from_there_Å": 0.3, "s_electrons_gained_in_r²SCAN": 0.09, "initial-state_shift_in_r²SCAN_eV": 0.53, "of_which_the_change_from_the_perfect_film_eV": 0.14, "shift_with_the_hole_eV": {"r²SCAN": -0.14, "LAK": -0.12, "HSE06": -0.15}}, {"line": "In 3d of atom 12", "is": "a metal with a share of the trapped electrons", "neighbours": "O at 2.07, 2.09, 2.09 and 2.31 Å; nearest metal Ga at 2.79 Å", "from_the_defect_Å": 1.86, "in_the_perfect_film": "O at 2.03, 2.06, 2.06, 2.17 and 2.31 Å; nearest metal In at 3.11 Å", "moved_from_there_Å": 0.3, "s_electrons_gained_in_r²SCAN": 0.05, "initial-state_shift_in_r²SCAN_eV": 0.18, "of_which_the_change_from_the_perfect_film_eV": 0.24, "shift_with_the_hole_eV": {"r²SCAN": -0.29, "LAK": -0.33, "HSE06": -0.32}}], "other_atoms_within_4_Å": {"columns": "the atom (and its neighbours), its distance from the defect in Å, its initial-state shift in r²SCAN, and the change in that from the perfect film, in eV", "rows": ["In 9 (5 O, was 6 O) 2.40 0.56 0.28", "In 51 (5 O, was 6 O) 2.45 -0.12 0.27", "O 117 (In3Ga) 2.65 0.86 0.03", "O 140 (In3) 2.68 -0.24 0.16", "O 107 (In3Ga) 2.76 0.20 -0.01", "O 77 (In4) 2.83 0.23 0.19", "O 129 (In3Ga) 3.18 -0.17 0.07", "O 114 (In3Ga) 3.22 0.40 -0.22", "O 80 (In3) 3.29 -0.03 0.11", "O 108 (In4) 3.47 0.09 -0.10", "O 136 (In4) 3.49 -0.07 -0.04", "O 155 (In3Ga) 3.53 0.72 0.08", "O 172 (In3) 3.54 -0.30 0.05", "In 40 (6 O) 3.70 0.03 -0.05", "Ga 58 (5 O) 3.83 0.10 0.11", "In 41 (5 O) 3.94 -0.21 0.00", "Ga 67 (4 O) 3.97 0.67 0.06"]}, "initial-state_shifts_in_r²SCAN_of_the_cell's_107_O": {"mean_change_from_the_perfect_film_of_the_12_within_4_Å_eV": 0.05, "greatest_eV": {"here": 0.86, "at_the_same_sites_in_the_perfect_film": 0.83}, "number_over_+0.8_eV": {"here": 1, "at_the_same_sites_in_the_perfect_film": 1}}, "mean_seconds_for_one_hole_on_16_vCPUs,_with_the_last_two_starting_from_r²SCAN's_orbitals": {"the start in PBEsol": 249, "r²SCAN": 404, "LAK": 606, "HSE06": 2323}, "run_times": ["r²SCAN ground state, with core levels and field gradients, in VASP, 2 runs (179 to 180 atoms): 319 to 739 s each on 16 vCPUs (AMD EPYC).", "single points with a core hole in r²SCAN, then LAK, then HSE06, in VASP, 3 runs (179 atoms): 2,227 to 4,720 s each on 16 vCPUs (AMD EPYC, Intel Xeon).", "LAK ground state, with core levels and field gradients, in VASP (179 atoms): 1,241 s on 16 vCPUs (Intel Xeon).", "HSE06 ground state, with core levels and field gradients, in VASP (179 atoms): 3,396 s on 16 vCPUs (Intel Xeon)."]}